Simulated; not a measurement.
{"formula": "SmScHgTl", "space_group": "F-43m", "property": "magnetic ground state among collinear orders", "method": {"name": "r²SCAN", "program": "our DFT code", "known_error": "On metals with no moment on V to Ni or in an f shell in our tests, it told rightly whether a magnet has a net moment or is an antiferromagnet in 4 of 7, gave moments to 7 of 18 that have no magnetic order, and made weak magnets' moments several times too large. Its competing phases and elements may have used any of our builds. Put on one zero, their energies agreed within 0.13 meV per atom in nine of ten, but about one magnetic run in fifty ended in another state."}, "notes": ["The moments are spins alone, and a site's is that within a sphere whose radius is about 0.4 of its atom's shortest bond.", "The values with spin–orbit coupling rest on a further run, with no atom moved and the spins started along c. All the others leave it out. That run, and the one without it on the same k-points, are VASP's in r²SCAN, since our DFT code can't add it with our PAW files that hold 4f electrons in the core. VASP's hold them there too.", "The polarisation is averaged over about 0.1 eV.", "Sm is calculated as trivalent, with its 4f electrons held in the core, so their moment and levels are left out. Its PAW file is pslibrary's, regenerated with an added f projector that was set by agreement with VASP.", "The ground state's values with spin–orbit coupling are our DFT code's without it, plus the changes that VASP finds in r²SCAN, since our DFT code can't add it with our PAW files that hold 4f electrons in the core.", "r²SCAN can give a metal moments that are too large, or that the real one lacks, and can choose the wrong order."], "caution": "Some of these results are doubtful; see the notes after them.", "values": {"magnetic_order_without_4f_moments": "ferromagnetic", "kind_of_order_is_decided_in_this_method": true, "net_moment_without_4f_moments_μB_per_formula_unit": 0.9, "magnetisation_without_4f_moments_T": 0.11, "site_moments_without_4f_moments_μB": {"Sm": 0.15, "Sc": 0.41, "Hg": 0.04}, "spin_polarisation_at_fermi_level_percent_without_4f_moments": 2, "with_spin_orbit": {"sizes_of_spin_moments_without_4f_moments_μB": {"Sm": 0.15, "Sc": 0.4}, "net_spin_moment_without_4f_moments_μB_per_formula_unit": 0.88}, "without_it_on_the_same_k_points": {"sizes_of_spin_moments_without_4f_moments_μB": {"Sm": 0.15, "Sc": 0.41}, "net_spin_moment_without_4f_moments_μB_per_formula_unit": 0.9}, "list_of_orders": [{"order": "parallel spins (0.1 μB on Sm)", "energy_meV_per_magnetic_atom": 0}, {"order": "spins opposed in 2/3 of the Sc–Sc pairs at 5.21 Å (0.1 μB on Sm and 0.3 μB on Sc)", "energy_meV_per_magnetic_atom": 24}, {"order": "spins opposed in 1/4 of the Sc–Sc pairs at 5.21 Å (0.1 μB on Sm)", "energy_meV_per_magnetic_atom": 27}, {"order": "spins opposed in half of the Sc–Sc pairs at 5.21 Å (no moment on Sm and 0.2 μB on Sc)", "energy_meV_per_magnetic_atom": 37}]}, "structure": {"cell": {"a": 7.364}, "sites": [["Sm", "4a", 0, 0, 0], ["Sc", "4b", 0.5, 0.5, 0.5], ["Hg", "4c", 0.25, 0.25, 0.25], ["Tl", "4d", 0.75, 0.75, 0.75]], "relaxed_in": "r²SCAN", "starting_structure": "a calculated one from the Alexandria database"}, "ground_state": {"method": "r²SCAN", "program": "our DFT code", "energy_above_hull_meV_per_atom": 38}, "notes_on_the_results": {"notes": ["By their coarse meshes of k-points, the list's energies can be several meV off.", "This is the lowest state found from five collinear starts. The list's distances and energies, per Sc, are from rougher runs with fewer k-points, on the structure relaxed from parallel spins. With the two compared states relaxed and with the full k-points, the best other state lies 25 meV per Sc higher. The list leaves out the state without moments, which lies at +50."]}}